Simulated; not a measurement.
{"formula": "Fr2NaEuI6", "space_group": "Fm-3m", "property": "magnetic ordering temperature, exchange couplings and magnons", "method": {"name": "r²SCAN+U (U = 5.4 eV on Eu) linear response, with a classical Monte Carlo", "program": "The DFT code and UppASD 6.0.2"}, "notes": ["These values belong to the calculated collinear order, which may well not be the real one, and another order would have others.", "The spins are turned slightly, with all the electrons free to relax, and the energy is mapped on E = −Σ J e·e over pairs of unit vectors, so a positive J favours parallel spins.", "The model leaves out anisotropy, which can hold a collinear order against a small gain.", "The Curie–Weiss temperature is much rougher than an ordering temperature, and can have the wrong sign where couplings compete.", "A coupling's neighbours are the number of such pairs that an atom of its first site has, on average.", "The values leave out spin–orbit coupling.", "The remaining notes are on the crystal's structure and ground state.", "Nearly all the compounds of Fr from which the hull is built are copies of like elements' compounds, so a missing competing phase is likelier than usual.", "r²SCAN can make the volume of a compound of divalent Eu 5% too small."], "caution": "Some of these results are doubtful; see the notes after them.", "values": {"curie_temperature_K": null, "mean_field_temperature_K": null, "curie_weiss_temperature_K": -1.5, "model_keeps_the_order": false, "magnon_bandwidth_meV": null, "mean_spins_with_what_they_induce_μB": {"Eu": 6.05}, "chief_couplings": [{"pair": "Eu–Eu", "distance_Å": 8.66, "neighbours": 6, "J_meV": -0.12}, {"pair": "Eu–Eu", "distance_Å": 8.66, "neighbours": 6, "J_meV": 0.06}, {"pair": "Eu–Eu", "distance_Å": 12.24, "neighbours": 6, "J_meV": 0.03}, {"pair": "Eu–Eu", "distance_Å": 14.99, "neighbours": 24, "J_meV": 0.0}, {"pair": "Eu–Eu", "distance_Å": 17.31, "neighbours": 6, "J_meV": -0.04}, {"pair": "Eu–Eu", "distance_Å": 17.31, "neighbours": 6, "J_meV": 0.0}]}, "structure": {"cell": {"a": 12.242}, "sites": [["Fr", "8c", 0.25, 0.25, 0.25], ["Na", "4a", 0, 0, 0], ["Eu", "4b", 0.5, 0.5, 0.5], ["I", "24e", 0.2491, 0, 0]], "relaxed_in": "r²SCAN+rVV10", "starting_structure": "a guess, made by putting other elements into another crystal's structure, with its cell estimated from like compounds, by learned potentials and a fit to DFT's volumes"}, "ground_state": {"method": "r²SCAN+rVV10", "program": "dft", "energy_above_hull_meV_per_atom": 17, "magnetic_order": "ferromagnetic", "kind_of_order_is_decided_in_this_method": false}, "notes_on_the_results": {"notes": ["An oxide or a halide without a gap is often a false metal, whose couplings can be far from the real crystal's.", "Europium's couplings are weak, so they can be sensitive to the PAW data, to the U, and to the orbitals on which that acts, which here are orthogonalised pseudo-atomic ones.", "In this calculation it is a metal.", "All of one atom's couplings add up to: Eu −0.40 meV. The model fades them out between 12 and 24 Å, and each sum is of the faded ones, though the chief couplings are given whole. Pairs that the crystal's symmetry relates have different couplings in this order, which no Heisenberg model on a rigid lattice would give. One cause may be that the order strains the cell, so that the pairs' lengths differ from those listed by up to 0.19 Å. The couplings are therefore averaged, and then add up to: Eu −0.39 meV.", "Cooled in UppASD, the model ends in a spiral or canted state, 0.31 meV per spin below this order. In that state the Eu–Eu pairs at 8.66 Å that are parallel in this order have a mean cosine of −0.33, and the Eu–Eu pairs at 17.31 Å that are parallel in this order have a mean cosine of −0.33. That is for the averaged couplings. With those that were calculated, a small turn lowers this order's energy markedly, so a canted state or another order may lie lower.", "In a classical Monte Carlo (UppASD) the cooled state orders at 0.36 K, against 0.85 K in mean field. Since that state isn't the collinear order that was calculated, neither of its temperatures is given as a value. Couplings from small turns may not hold so far from the calculated order, so they suggest only that turning some spins would lower it.", "The response is on a k-mesh of 216 points, with a smearing of 0.1 eV. The DFT code warned that another state, with a gap, may lie lower.", "A metal's distant couplings converge slowly. In our test on 142 metals of up to 16 atoms, by the force theorem, a k-mesh 1.5 times as fine, with the couplings faded out by 36 Å, changed the mean-field temperature by a median 1%. It changed those stiffnesses and magnon speeds that we would give as values by a median 3%, and one in ten by over 14%, and it reversed the order's stability against small turns in 9 of the metals.", "The remaining notes are on the crystal's structure and ground state.", "The magnetic order is undecided, since the lowest states are too close to rank with confidence.", "A distortion to a lower symmetry strains the crystal by up to 1.5%, which is averaged out in the structure that is given.", "r²SCAN puts europium's filled 4f states too high, which often closes a gap, and then makes its magnetic order unreliable. In that functional the crystal's electrons nearly fill whole bands, so the real one may well be a semiconductor.", "r²SCAN+rVV10 can choose the wrong magnetic order in a metal."]}, "run_times": {"this_property": ["r²SCAN+U single point (10 atoms, 50 k-points, spin-polarised, light settings): 86 s on 4 vCPUs (Intel Xeon).", "r²SCAN+U single point with exchange couplings (10 atoms, 6×6×6 k-mesh, spin-polarised): 3.0 min on 16 vCPUs (Intel Xeon).", "UppASD, classical Heisenberg Monte Carlo temperature scan with the model's ground state (1 spin and 67 couplings per cell, supercells of some thousands of spins): 1.7 min on 2 vCPUs (AMD EPYC).", "Together these used 57 vCPU-minutes."]}}